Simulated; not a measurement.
{"formula": "SbAsTe3", "space_group": "Pnma", "property": "band gap under pressure", "method": {"name": "r²SCAN+rVV10, from cells of slightly less and more volume with the shape and atoms relaxed, at 0 K", "program": "dft", "known_error": "In our tests of r²SCAN on nine mostly stiff crystals without moments, the gap's dE/d ln V was on average 1.0 eV from the measured one and its dE/dP 7 meV per GPa, though a soft crystal's error per GPa can be many times that."}, "notes": ["Its molecules, chains or layers are only weakly bound to one another, so the modulus, and any slope per GPa, is rough.", "The slopes leave out spin–orbit coupling, which can change them.", "The remaining notes are on the crystal's structure and ground state.", "Without spin–orbit coupling, a narrow gap in r²SCAN+rVV10 of a compound of Sb, Te, Hg or Tl can be too wide as well as too narrow.", "With spin–orbit coupling a gap in r²SCAN+rVV10 is usually too narrow, so it needn't be nearer the real one than the gap without."], "caution": "Some of these results are doubtful; see the notes after them.", "structure": {"cell": {"a": 10.208, "b": 4.133, "c": 15}, "sites": [["Sb", "4c", 0.0382, 0.25, 0.1331], ["As", "4c", 0.1446, 0.25, 0.5488], ["Te", "4c", 0.0082, 0.25, 0.3818], ["Te", "4c", 0.1729, 0.25, 0.9683], ["Te", "4c", 0.2939, 0.25, 0.7107]], "relaxed_in": "r²SCAN+rVV10", "starting_structure": "a calculated one from the Alexandria database"}, "values": {"gap_slope_with_pressure_meV_per_GPa": null, "gap_slope_with_log_volume_eV": null, "least_direct_gap_slope_with_log_volume_eV": 2.03, "hydrostatic_bulk_modulus_GPa": 23.4}, "ground_state": {"method": "r²SCAN+rVV10", "program": "dft", "energy_above_hull_meV_per_atom": 11, "band_gap_eV": 0.6, "band_gap_with_spin_orbit_eV": 0.48, "magnetic_order": "none"}, "notes_on_the_results": {"notes": ["With 2% less and more volume (steps of 0.02 in ln V), and the shape and atoms relaxed, the pressure changes by +0.51 and −0.42 GPa, which is a bulk modulus of 23.4 GPa. Each 1% of volume changes a by 0.34%, b by 0.12% and c by 0.54%.", "The r²SCAN+rVV10 gap changes by −34 meV when squeezed and by +15 meV when stretched. Those make no single slope. The squeezed side alone gives a dE/d ln V of 1.70 eV and the stretched side 0.73, and neither counts as a result.", "The least direct gap changes by −42 meV when squeezed and by +39 meV when stretched, so its dE/d ln V is 2.03 eV and its dE/dP is −86.8 meV per GPa.", "The remaining notes are on the crystal's structure and ground state.", "The ground state's band edges weren't searched for again with spin–orbit coupling, so its gap with that may be too wide."]}, "run_times": {"this_property": ["r²SCAN+rVV10 relaxation in a fixed cell, 8 runs (20 atoms, 60 k-points): from 24 s (4 steps) to 50 s (7 steps) on 16 vCPUs (AMD EPYC), summing to 4.6 min.", "r²SCAN+rVV10 single point with band energies, 3 runs (20 atoms, bands at 54 k-points): from 29 s (48 k-points) to 29 s (32 k-points) on 16 vCPUs (AMD EPYC), summing to 87 s.", "Together these used 97 vCPU-minutes."]}}